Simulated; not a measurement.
{"series": "Loss of NCMe from M(NMe2)4(NCMe) as a neutral molecule, in the gas", "what_changes": "the central atom, M", "about": "These values are gathered from the members' own records, and the series may have further members that aren't given here. A pair of members is compared in the methods that have both. The methods disagree on it if two put it in opposite orders, each by more than any stated margin, and it's otherwise too close to tell if one is within that margin. Signs are counted likewise. A percentage is null where the mean size is within the margin. Agreement between methods doesn't show that they're right.", "quantities": [{"quantity": "the reaction's enthalpy at 298 K, in kJ/mol", "methods_and_checks": ["Single points, in Gaussian bases, on PBE0-D3(BJ) structures, with shared vibrational and spin–orbit terms. CCSD(T) is in a triple-zeta basis, with MP2's correction to quadruple zeta. A member may never have been made. The check that follows covers only the members that are marked as within it. On 25 measured binding enthalpies of neutral ligands (mostly CO on transition metals, and amines and ethers on group 13), ωB97M-V is off by a mean of 13 kJ/mol (12%), and misses the marks that were set beforehand."], "members": [{"member": "Ti(NMe2)4(NCMe)", "note": "In the lowest form found, NCMe is only loosely held, over 1.3 times the sum of the covalent radii from the centre.", "ωB97M-V": 19.6, "PBE0-D3(BJ)": 20.4, "r²SCAN-D4": 19.0, "ωB97M(2)": 18.9, "CCSD(T)": 20.6}, {"member": "Zr(NMe2)4(NCMe)", "ωB97M-V": 29.0, "PBE0-D3(BJ)": 26.9, "r²SCAN-D4": 27.9, "ωB97M(2)": 28.8, "CCSD(T)": 29.0}, {"member": "Hf(NMe2)4(NCMe)", "ωB97M-V": 28.0, "PBE0-D3(BJ)": 26.1, "r²SCAN-D4": 29.2, "ωB97M(2)": 29.0, "CCSD(T)": 28.6}], "agreement": {"margin": 4.0, "all methods": {"on_each_member's_sign": {"agree": 3, "disagree": 0}, "on_each_pair's_order": {"agree": 2, "disagree": 0, "too_close_to_tell": 1}}, "PBE0-D3(BJ) against ωB97M-V": {"on_each_member's_sign": {"agree": 3, "disagree": 0}, "on_each_pair's_order": {"agree": 2, "disagree": 0, "too_close_to_tell": 1}, "mean_difference": -1.07, "mean_absolute_difference_as_percent_of_the_mean_size": 6.3, "mean_absolute_difference_in_changes_between_members_as_percent_of_their_mean_size": 30.9}, "r²SCAN-D4 against ωB97M-V": {"on_each_member's_sign": {"agree": 3, "disagree": 0}, "on_each_pair's_order": {"agree": 2, "disagree": 0, "too_close_to_tell": 1}, "mean_difference": -0.167, "mean_absolute_difference_as_percent_of_the_mean_size": 3.8, "mean_absolute_difference_in_changes_between_members_as_percent_of_their_mean_size": 24.5}, "ωB97M(2) against ωB97M-V": {"on_each_member's_sign": {"agree": 3, "disagree": 0}, "on_each_pair's_order": {"agree": 2, "disagree": 0, "too_close_to_tell": 1}, "mean_difference": 0.0333, "mean_absolute_difference_as_percent_of_the_mean_size": 2.5, "mean_absolute_difference_in_changes_between_members_as_percent_of_their_mean_size": 18.1}, "CCSD(T) against ωB97M-V": {"on_each_member's_sign": {"agree": 3, "disagree": 0}, "on_each_pair's_order": {"agree": 2, "disagree": 0, "too_close_to_tell": 1}, "mean_difference": 0.533, "mean_absolute_difference_as_percent_of_the_mean_size": 2.1, "mean_absolute_difference_in_changes_between_members_as_percent_of_their_mean_size": 10.6}}}, {"quantity": "the length of the bond that breaks, in Å", "methods_and_checks": ["Relaxed in PBE0-D3(BJ), in the DFT code. On 33 measured gas-phase bond lengths, PBE0-D3(BJ) is off by a mean of 0.009 Å (0.5%), and passes the marks that were set beforehand."], "members": [{"member": "Zr(NMe2)4(NCMe)", "PBE0-D3(BJ)": 2.524}, {"member": "Hf(NMe2)4(NCMe)", "PBE0-D3(BJ)": 2.487}]}]}